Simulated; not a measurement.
{"film": "amorphous In–Hf oxide (In:Hf = 5:1)", "defect": "a proton", "series": "Protons in whole cells of amorphous oxides, from film to film", "method": "Plane-wave PAW DFT in our DFT code, at the one k-point (¼, ¼, ¼) and at the film's own fixed lattice. r²SCAN found the structures, with the middle of a smooth cutoff at 330 eV in the searches and then at 540 eV. HSE06, DD-PBE0 and HISS are single points at those structures, at 510 eV. DD-PBE0 has 1/ε∞ = 0.243 of exact exchange, by the film's calculated ε∞, and HISS is a double range-separated hybrid. An even number of electrons was relaxed without spin, and then tested for a lower magnetic state in r²SCAN, but not in the hybrids. \"HSE06, relaxed\" has each structure converged again in HSE06. The search alone was at the k-point (½, ½, ½). A site is named by the metals about its O in the perfect film. The proton was relaxed from three starts on every O, and from more on the lower ones, with no anneal of the film. The hydride was relaxed in holes throughout the cell, and again about the lowest. A minimum or a hop wasn't kept if its atoms that move over 0.5 Å are 20 or more, and form a chain across the cell, and so join their own images. A glass can relax for good when it's disturbed. So at low or limiting minima the defect was undone and the film relaxed, and any gain of over 0.05 eV was added back there, and at each minimum that is nearer to that film than to the first. That test can miss a gain, so a low site may still owe some of its depth to one. It can also find a gain that a form hadn't taken, which puts that form too high. H⁻ was also searched at a few single sites of the same cell, at (¼, ¼, ¼) and with its hops. The lowest of those forms count too where, after tests for a chain and for a gain, they lie clearly under the others in r²SCAN or in a hybrid's single point. At −1, H was also searched throughout the cell as a hydroxyl beside two electrons that metals trap, mostly by drawing two metals together as the O between them made way, or by making room for a lone pair on any Sn, Sb or Ge. That search was at (¼, ¼, ¼), and passed over any form whose undoing left the glass itself lower. Each such form has its own correction for images. It had no hops, so how fast it arises is unknown. Hops between those minima were then tried in rounds, the likeliest to carry the flow first, by nudged elastic bands or from guessed saddles, and each saddle was converged and relaxed down both sides. It gets the lesser of their gains, and lies no lower than either. A converged elastic band also joins its own ends, at its top, and a low one that failed to was run longer, with twice the images. A band can step over a narrow saddle or a gain, or pass through a minimum or a hop that spans the cell, and so may join its ends too low. The search paired only minima whose O lie within 3.5 Å in the perfect film, and tried at most two hops between two O. But the film can shift two O together, so a last stage also allowed pairs whose O lie further apart, and any hop that was guessed to be low. It tried those that were likely to lower the way across, in up to six rounds. The long-range barrier is the top of the lowest way that was found from a site to its own periodic image, over the cell's lowest site, without the zero-point energy. The diffusivity D is that of one defect in equilibrium on the whole periodic network, as the mean of three axes. The search aims at the lowest way in any direction, so D is often that of one channel, which repeats from cell to cell. Rates are from harmonic transition-state theory with quantum modes and no thermal expansion, times Skodje and Truhlar's tunnelling factor for a parabolic barrier. A prefactor is one saddle's rate divided by exp(−barrier/kT), so it includes the zero-point energy, which the barrier leaves out. Every method's rate has r²SCAN's prefactor, in which any other mode within 15 cm⁻¹ of zero counts as 15. The modes are the whole cell's, at the search's settings. A site's share of the time includes its vibrations' free energy, and a rate from the lowest site counts only for that site's share. Only the sites and saddles that matter most were converged at 540 eV, and have their own hybrids and modes. The rest keep the search's energies, moved as those moved on average, though a hybrid can reorder them by a few tenths of an eV. A step's free energy is never taken as lower than that of either end. Where unconverged minima more than halved D in that way, the weightiest were converged too. A missed hop would make D too low, and a missed deeper site too high. A real film also has rarer and deeper sites than one cell, and other defects that trap, so fewer defects should move more slowly there. A formation energy has the Fermi level at the same method's conduction edge, with the atoms at rest, counts O from ½O₂ and H from ½H₂, and has Kumagai and Oba's correction for a charge's images, as the mean over the cell's converged structures at that charge. The level is the Fermi level at which the lowest forms that were found at the two charges tie, wherever they lie in the cell. It's counted from that edge, so one in the gap is negative. D at the edge is for the Fermi level at the conduction edge, if the proton freely becomes the cell's lowest hydride or, where that was searched, its lowest hydroxyl beside two trapped electrons, which are assumed not to move. It counts H's own three modes in each. A hydride can in fact hop, which may raise it by several decades where the (+1/−1) level is in the gap, while a lower form at −1 would lower it. A metal counts as bonded to O and to H within 2.65 and 2.45 Å for In and 2.75 and 2.45 Å for Hf. A bond to O is broken or made if it passes that by 0.15 Å on both sides. Each quantity is over those cells that have it.", "film's_making": "The film is modelled by 6 cubic and periodic cells of 155 atoms, with no surface and no hydrogen of their own. They're fully oxidised (In at +3, Hf at +4), so no cation dopes them, and they have no carriers. A learned potential cooled each from a melt, at 30 K/ps from 1,900 to 700 K, at no pressure. Its cations began mixed at random, and cells so small can't show whether they would separate. 5 more of this film's cells were dropped for beginning to crystallise. r²SCAN relaxed the cells to zero pressure, though a cube keeps a shear stress, mostly of 1 to 2 GPa, and aged them: it put a vacancy (neutral, and +2) or a proton at each O, or a hydride beside each metal atom, relaxed, undid that and relaxed again, and kept forms that were over 0.04 eV lower with no O–O or metal–metal bond. A wider search can still find lower ones. A sputtered or ALD film isn't made so, and its structure may differ.", "known_errors": {"sites": "The following tests are of the same methods in amorphous In–Ga–Zn oxides, and not in this film. In six cells of different compositions, r²SCAN's search for the proton went on with more starts at every O and about 70% more hops, which lowered the lowest site in one, by 0.06 eV. An anneal by a learned potential, of 32 ps at up to 900 K, then led to a deeper site in two, by 0.12 and 0.18 eV (9 and 15% of the long-range barrier), or in all six, by up to 0.5, if changes that span the cell count. None of those cells was of lowered density. Some of a site's depth in a hybrid may be a gain of the film's that r²SCAN lacks. The remaining tests were of defects at single sites in such films. Forms in five compositions were relaxed again in cells eight times as large, in r²SCAN at the lower cutoff and with no new search. Some bare vacancies then gave their electrons to the band, and fell by 0.4 to 1.5 eV (30% of r²SCAN's gap or more), so the small cell can hold forms that a film wouldn't. They were all three neutral ones whose filled level lay within 0.3 eV of the conduction edge, three of 13 from there to 0.7, and seven of nine at +1 within 0.6, but none of 13 deeper forms. With electrons kept at the defect, 39 levels moved by 0.05 eV (root mean square; 4% of that gap), and 81 formation energies by 0.06, but 20 others, in which more than five atoms move over 0.5 Å, by 0.18 (15%). At the same structures, 16 r²SCAN levels differed in VASP by 0.04 eV, and 40 formation energies by 0.07 (root mean squares; 3 and 5% of the gap). From each method's conduction edge, 29 levels lay on average 0.57 eV higher in r²SCAN than in the RPA with G₀W₀'s edge, and 0.40 higher in HSE06 (19 and 14% of G₀W₀'s gap). DD-PBE0's and HISS's differed from the RPA's by 2 and 5% of it (root mean squares), though their gaps are 17% wider. Those tests were made before the hydroxyl was searched at −1. With about twice the starts its energy stayed within 0.05 eV at 17 of 24 sites, fell at six, by up to 0.3 eV (about 25% of r²SCAN's gap), and rose at one, by 0.4. A site then also starts from the whole cell's other minima, which lowered about one in eight, by a median of 0.3 eV and up to 1.2. Others may be missed by as much. In cells eight times as large, 20 forms with two electrons trapped beside one H were relaxed again too. Five of the nine whose filled level lay over r²SCAN's conduction edge or within 0.3 eV of it gave them to the band, but none of 11 deeper ones. With their electrons kept, their levels moved by 0.05 eV (root mean square; 3% of r²SCAN's gap). With the hydroxyl, 13 r²SCAN levels differed in VASP by 0.02 eV (2% of the gap), and 11 lay on average 0.57 eV over the RPA's, HSE06's 0.36 over, DD-PBE0's 0.04 under and HISS's 0.06 over (19, 12, 1 and 2% of G₀W₀'s gap). The correction for images puts its whole charge at the H, which by a model of two point charges lowers its level by about 0.02 eV.", "diffusion": "The following tests are of the same methods in amorphous In–Ga–Zn oxides, and not in this film. In six cells of different compositions, r²SCAN's search went on with more starts at every O and about 70% more hops, but within its limits on which minima it pairs. That moved the barrier by at most 0.04 eV (3%), and D at 300 °C by at most 0.4 of a decade. An anneal by a learned potential, of 32 ps at up to 900 K, then led to a deeper site in two, by 0.12 and 0.18 eV (9 and 15% of the barrier, and about a decade in D), or in all six, by up to 0.5, if changes that span the cell count. In 14 cells the lowest site and the two weightiest saddles were converged again in a cell eight times as large, in r²SCAN at the lower cutoff and with no new search. The heights of 27 saddles moved by 0.12 eV (root mean square; 9% of the mean barrier), and by up to 0.3, while 1 didn't converge. None of those cells was of lowered density. Some of a site's depth in a hybrid may be a gain of the film's that r²SCAN lacks. The remaining tests were of single hops in such films. At the full cutoff and with opposite finite differences, 12 hops' r²SCAN prefactors moved by 0.08 of a decade (root mean square; 20%), but the harmonic approximation itself wasn't tested. At the same structures, 31 r²SCAN barriers differed in VASP by 0.05 eV (root mean square; 6%). Against the RPA at the same structures, 36 barriers of defects with H were on average 12% lower in r²SCAN, and 7 to 8% in HSE06 and DD-PBE0, while HISS's scattered by 12%. For 24 of bare vacancies, the root mean square difference was 5% in HSE06 and DD-PBE0, 10% in r²SCAN and 14% in HISS."}, "lab_check": {"sites": "Nothing that this method gives for defects in this film has been checked against measurements. Against six measured amorphous oxides with Sn or Mg, HSE06's gaps were on average 31% too narrow, and HISS's and DD-PBE0's 12 and 15% off (root mean squares). What follows is of the same method in oxides of In, Ga and Zn alone. We found no measured thermodynamic level or formation energy of this defect in an amorphous film, so those and their trends with composition are unchecked. r²SCAN and HSE06 make H a shallow donor in crystalline ZnO, In₂O₃ and β-Ga₂O₃, as H or muonium is observed to be, while DD-PBE0 and HISS put its (+1/−1) level 0.3 eV under β-Ga₂O₃'s conduction edge. In dense amorphous InGaZnO₄ each method makes the lowest H⁺ stabler than the lowest H⁻ up to the conduction edge, in all eight cells, and in HSE06 no neutral atom was stable at any of 58 sites, as measured carriers and muons imply. A hydroxyl beside two trapped electrons, which was searched after that check, is stabler than the cell's lowest H⁺ at the edge in one of them in DD-PBE0 and HISS, and in none in r²SCAN or HSE06. With no bar set, H⁻'s filled level there (at the 50 or so sites where it stood out from the valence band) was on average 27% shallower in HSE06 than a measured state that grows with H but may be OH's, and 3 to 6% deeper in HISS and DD-PBE0. Five of hydrogen's harmonic wavenumbers in crystalline ZnO and In₂O₃ were 5.3% from measured ones in r²SCAN (root mean square, with the stretches' anharmonicity taken out), which just misses our bar of 5%. HSE06's gap of amorphous InGaZnO₄ is 21% under measured ones, and DD-PBE0's and HISS's are 8 to 9% over.", "diffusion": "Nothing that this method gives for defects in this film has been checked against measurements. Against six measured amorphous oxides with Sn or Mg, HSE06's gaps were on average 31% too narrow, and HISS's and DD-PBE0's 12 and 15% off (root mean squares). What follows is of the same method in oxides of In, Ga and Zn alone. For H⁺ in crystalline In₂O₃, HSE06's diffusivity at 450 °C was 6 times the measured one, within our bar of 30 times, but its activation energy was 44% (0.21 eV) too high, which misses our bar of 25%. In amorphous InGaZnO₄, HSE06's diffusivity (a geometric mean of eight cells) was off from four measured ones by a factor of 12 (from the logarithms' root mean square), within the bar of 30, being about 12 times too low at 100 °C and 19 times too high at 400. Its activation energy was 54% (0.44 eV) over the slope through those four, which misses the bar of 25%, and the other methods' were 46 to 68% over. The search was widened after the first comparison, in which HSE06 had a factor of 14 and 61%. The four are from one study, by way of a later paper's figure, of films rich in H whose ratio we took to be 1:1:1, and don't lie on one line: deuterium's slope up to 200 °C is 0.89 eV, and H's from 300 °C is 1.29. In crystalline ZnO, where we set no bar as measured slopes disagree, HSE06's diffusivity at 300 °C was about 85 times two measured ones, which traps may lower. Models of films' anneals and transistors' drift that were built on like calculations have missed their tests against measurements."}, "density_g/cm³": 7.47, "cells": 6, "the level (+1/−1) between a cell's lowest forms, with H⁻ alone at −1, from the conduction edge, in eV": {"cells": 6}, "the level (+1/−1) between a cell's lowest forms, with the lower of H⁻ and a hydroxyl beside two trapped electrons, from the conduction edge, in eV": {"cells": 6, "note": "In 3 of those cells it rests on a trap that is shallow in r²SCAN, and half or more of such forms ionised in a larger cell of an In–Ga–Zn oxide."}, "a cell's lowest formation energy at charge +1, with the Fermi level at the conduction edge, in eV": {"cells": 6}, "a cell's lowest formation energy at charge −1 as H⁻, with the Fermi level at the conduction edge, in eV": {"cells": 6}, "the long-range barrier at charge +1, in eV": {"cells": 6}, "D's activation energy from 100 to 400 °C, in eV": {"cells": 6}, "the formation energy at charge +1 at the top of the lowest way of hops across a cell, with the Fermi level at the conduction edge, in eV": {"cells": 6}, "log10 of D, in cm²/s, at 100 °C": {"cells": 6}, "log10 of D, in cm²/s, at 200 °C": {"cells": 6}, "log10 of D, in cm²/s, at 300 °C": {"cells": 6}, "log10 of D, in cm²/s, at 400 °C": {"cells": 6}, "log10 of D at the edge, in cm²/s, at 100 °C": {"cells": 6}, "log10 of D at the edge, in cm²/s, at 200 °C": {"cells": 6}, "log10 of D at the edge, in cm²/s, at 300 °C": {"cells": 6}, "log10 of D at the edge, in cm²/s, at 400 °C": {"cells": 6}}